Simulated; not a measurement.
{"formula": "W2N", "space_group": "P6_3/mmc", "property": "dilute substitutional solute", "of": {"solute": "Sc", "on_the_site_of": "W"}, "method": {"name": "r²SCAN supercell, relaxed in a fixed cell and corrected for its strain", "program": "dft", "known_error": "In pure non-magnetic metals, plain r²SCAN missed 22 measured heats of solution by 0.13 eV on average and up to 0.5, 32 changes of volume by 0.6 Å³ and up to 3.8, with transition metals' the worst, and 18 bindings with a vacancy by 0.07 eV and up to 0.2, and all three heats at saturation were 0.3 to 0.7 eV too high; no compound was checked."}, "notes": ["One atom of Sc took the place of one of W in a supercell of 72 atoms that repeats every 9.9 Å, and the atoms were relaxed in the fixed cell.", "No site between the atoms was calculated. Each relaxation kept its starting symmetry, so a lower form with less would have been missed. Zero-point motion and the entropy of vibrations are left out.", "In a compound the vacancy that binds most strongly may be a rare one, and the commonest may bind much less, or be repelled.", "The values leave out spin–orbit coupling."], "structure": {"cell": {"a": 2.85, "c": 10.33}, "sites": [["W", "4f", "1/3", "2/3", 0.6118], ["N", "2c", "1/3", "2/3", 0.25]], "relaxed_in": "r²SCAN", "starting_structure": "a calculated one from the Alexandria database"}, "values": {"replaces": "W", "heat_of_solution_from_its_element_eV": -0.94, "chemical_potential_of_the_replaced_atom_for_that_heat_from_its_element_eV": 0.0, "heat_of_solution_at_saturation_eV": 2.46, "change_of_volume_Å3_per_solute_atom": 2.8, "strongest_binding_with_a_neighbouring_vacancy_eV": 0.22, "that_vacancy_is_of": "W"}, "ground_state": {"method": "r²SCAN", "program": "dft", "energy_above_hull_meV_per_atom": 72, "magnetic_order": "none"}, "notes_on_the_results": {"notes": ["Its heat of solution on W is −0.94 eV, counted from hcp Sc (space group P6_3/mmc, ferromagnetic in r²SCAN, unlike the real metal; the moments lower it by about 40 meV per atom), so dissolving it gives off heat. By these energies the host can't form from its gas at 1000 K and 1 bar, so that is in the growth that needs the least of it, with a chemical potential, counted from the element at 0 K, of 0.00 eV for W, in equilibrium with elemental W. At saturation the heat on W is 2.46 eV, with chemical potentials, counted from the elements at 0 K, of −3.40 eV for Sc and 0.00 eV for W, in equilibrium with elemental W and solid ScN from the Materials Project. The higher that is, the less dissolves there. The other elements' sites weren't calculated, and may be cheaper. The host lies 72 meV per atom above its competing phases, which set the chemical potentials. Its own atoms' are on average that much higher, and one element's may be several times that, which would shift the heats.", "Relaxing moves the nearest atoms: 3 N by 0.06 Å outwards on average. By the cell's stress and the host's bulk modulus, each atom of Sc would swell the crystal by 2.8 Å³, or 23% of a mean atom's volume. The Sc has next to no moment.", "Its binding energy with a vacancy of W at 2.84 Å is 0.22 eV, so they attract. There the Sc moves 0.06 Å towards the empty site. With other neighbours it is 0.19 eV for W at 2.85 Å, −0.14 eV for N at 2.18 Å and −0.15 eV for W at 2.86 Å. Each is counted from the solute and the vacancy in cells of their own, with every cell corrected for its strain."]}, "run_times": {"this_property": ["Choice of a supercell: 2 s on 16 vCPUs (AMD EPYC).", "r²SCAN single point, 3 runs (6 atoms, 2,592 k-points): 10 to 12 s each on 4 vCPUs (AMD EPYC), summing to 33 s.", "r²SCAN single point, 14 runs: from 52 s (71 atoms, 3×3×3 k-mesh, spin-polarised) to 6.5 min (71 atoms, 6×6×6 k-mesh) on 16 vCPUs, summing to 40 min.", "r²SCAN relaxation in a fixed cell, 14 runs (3×3×3 k-mesh): from 40 s (71 atoms, 5 steps) to 3.7 min (72 atoms, 4 steps) on 16 vCPUs (AMD EPYC), summing to 20 min.", "Together these used 16 vCPU-hours.", "Its runs, timed or not, include those on the perfect crystal, but not any shared ones behind its elements' energies and its competing phases."]}}